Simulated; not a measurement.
{"formula": "VO2", "space_group": "Pnma", "property": "electric field gradients and quadrupole couplings", "method": {"name": "r²SCAN+U (U = 1 eV on V)", "program": "dft", "known_error": "In our tests on 74 crystals, none a known magnet or with a U, 83 quadrupole couplings lay typically 10% from the measured ones, but small ones can be far off, and in four salts with nearly degenerate d orbitals Fe's Mössbauer splittings were mostly 1.6 to 3 times too large."}, "notes": ["The gradients are for atoms at rest. Vzz is the tensor's principal value of largest size. A coupling is the size of eQVzz/h, for the isotope's tabulated quadrupole moment Q (Stone, IAEA, INDC(NDS)-0833, 2021). A site's number counts its element's sites in the structure's order.", "The gradients are those of the magnetic state, whose order, uneven filling of the orbitals or slight distortion can give a site a gradient or an asymmetry that the structure's symmetry forbids. Where it makes a site's atoms differ, the largest is given. An NQR line leaves out the hyperfine field of that order, which would split it.", "The remaining notes are on the crystal's structure and ground state.", "A real form can lie above another if it is made at high pressure or temperature. DFT can also misrank two forms, as r²SCAN puts rutile above anatase, and hcp Co above bcc.", "r²SCAN+U can choose the wrong magnetic order, or give one to a crystal that really has none.", "A U can give moments to a compound with one d electron that really has none, as it does the metal SrVO₃, and VO₂, whose ions really pair."], "caution": "Some of these results are doubtful; see the notes after them.", "structure": {"cell": {"a": 9.379, "b": 2.85, "c": 4.795}, "sites": [["V", "4c", 0.1368, 0.25, 0.0767], ["O", "4c", 0.2691, 0.25, 0.3664], ["O", "4c", 0.4735, 0.25, 0.7109]], "relaxed_in": "r²SCAN+U (U = 1 eV on V)", "starting_structure": "a measured one from the Crystallography Open Database"}, "values": {"sites": {"V": {"Vzz_1e21_V_per_m2": 7.77, "asymmetry": 0.36, "Vzz_axis": "at 89° to its shortest bond (to O)", "isotope": "51V", "quadrupole_coupling_size_MHz": 9.77, "highest_NQR_line_MHz": 2.07}, "O1": {"Vzz_1e21_V_per_m2": -2.24, "asymmetry": 0.61, "isotope": "17O", "quadrupole_coupling_size_MHz": 1.39, "highest_NQR_line_MHz": 0.391}, "O2": {"Vzz_1e21_V_per_m2": -2.13, "asymmetry": 0.78, "isotope": "17O", "quadrupole_coupling_size_MHz": 1.32, "highest_NQR_line_MHz": 0.363}}}, "ground_state": {"method": "r²SCAN+U", "program": "dft", "energy_above_hull_meV_per_atom": 81, "magnetic_order": "ferromagnetic"}, "notes_on_the_results": {"notes": ["By Löwdin's projections, V's d orbitals hold 3.17 electrons, and dxy + dx²−y² − (dxz + dyz)/2 − dz² is +0.47, with z along the axis of Vzz. These counts move charge from anions to cations, so they compare only between sites with like neighbours, and to about 0.03 electron. A positive imbalance makes Vzz more positive, but uneven p orbitals, which aren't counted, often outweigh it.", "At O1 and O2, a coarser mesh of k-points may change the gradient by up to a quarter, or by 0.04 × 10²¹ V/m² where it is small.", "The remaining notes are on the crystal's structure and ground state.", "Started from a learned potential's guess instead, DFT relaxes the crystal into another form, with space group Pnma and 10.74 Å³ per atom, which is 27 meV per atom lower.", "The crystal lies 81 meV per atom above another structure of this formula, one from our own calculations in space group P2_1/c.", "Another structure of this formula, a measured one (COD 3000344) in space group P2_1/c, lies 72 meV per atom below the crystal.", "The electrons with a U may settle in several states, and this is the lowest that a search found in this cell.", "The crystal comes out as a metal with its U, which suits insulators: a U favours moments, and an order of charges or orbitals that would open a gap can be missed."]}, "run_times": {"this_property": ["r²SCAN+U single point with electric field gradients, 2 runs (12 atoms, spin-polarised): 26 s (704 k-points) and 42 s (1,440 k-points) on 16 vCPUs (AMD EPYC).", "r²SCAN+U single point (12 atoms, 704 k-points, spin-polarised): 26 s on 16 vCPUs (AMD EPYC).", "Together these used 25 vCPU-minutes."]}}